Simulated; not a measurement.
{"formula": "Ga2Se3", "space_group": "Cc", "property": "relaxed structure and ground state", "method": {"name": "LDA", "program": "dft", "in_general": "The crystal is relaxed with density functional theory in a plane-wave PAW code, using LDA, the local density approximation, with spin. DFT starts from a learned potential's guess (PET-MAD or PET-OMat) where that lies near the starting structure, and from the starting structure too where the guess goes far. A few collinear magnetic orders are tried wherever a moment survives, and the relaxation keeps the starting symmetry unless such an order lowers it. All this is at 0 K, for perfectly ordered crystals, without zero-point energy, spin–orbit coupling, a Hubbard U or long-range dispersion forces.", "caveats": ["Its PAW files were made for PBE, and in tests two programs' LDA formation energies typically differed by 0.01 eV per atom, and by 0.02 in oxides."]}, "values": {"volume_Å3_per_atom": 23.49, "density_g_per_cm3": 5.32, "formation_energy_eV_per_atom": -0.55, "band_gap_eV": 1.06, "least_direct_gap_eV": 1.06, "magnetic_order": "none"}, "structure": {"cell": {"a": 6.574, "b": 11.496, "c": 6.573, "beta": 108.98}, "sites": [["Ga", "4a", 0, 0.086, 0], ["Ga", "4a", 0.029, 0.2514, 0.5037], ["Se", "4a", 0.1269, 0.4183, 0.3557], ["Se", "4a", 0.1383, 0.2645, 0.8929], ["Se", "4a", 0.1726, 0.0778, 0.3887]], "relaxed_in": "LDA", "starting_structure": "a measured one from the Crystallography Open Database", "before_relaxation": {"space_group": "Cc", "cell": {"a": 6.66, "b": 11.65, "c": 6.66, "beta": 108.12}, "sites": [["Ga", "4a", 0, 0.0798, 0], ["Ga", "4a", 0.0301, 0.2568, 0.5033], ["Se", "4a", 0.1312, 0.4207, 0.3632], ["Se", "4a", 0.1411, 0.2572, 0.8927], ["Se", "4a", 0.1678, 0.0818, 0.3884]]}}, "measured": ["Measured at an unlisted temperature: a = 6.660 Å, b = 11.650 Å, c = 6.660 Å and β = 108.12° (Acta Crystallographica C 39, 968, 1983; COD 2020137). The relaxed volume is 4.3% smaller. In the measured cell, the relaxed fractional coordinates put every atom within 0.09 Å of its measured place."], "notes_on_the_results": {"notes": ["Relaxed Ga₂Se₃: space group Cc, 10 atoms in the primitive cell, 23.49 Å³ per atom, 5.32 g/cm³", "Neighbours: Ga1 has 4 Se (1 at 2.32, 1 at 2.43 and 2 at 2.44 Å) [GaSe₄ tetrahedron, angles 100 to 120°]. Ga2 has 4 Se (1 at 2.33, 2 at 2.43 and 1 at 2.44 Å) [GaSe₄ tetrahedron, angles 104 to 112°]. Se1 has 2 Ga at 2.32 and 2.33 Å (102° apart). Se2 has 3 Ga (1 at 2.43 and 2 at 2.44 Å). Se3 has 3 Ga (2 at 2.43 and 1 at 2.44 Å). The shortest Ga–Ga distance is 3.62 Å.", "Formation energy: −0.550 eV per atom, from α-Ga (space group Cmce) and trigonal Se (space group P3_121).", "Magnetism: no moments survive from a start with parallel spins.", "Band gap (LDA): 1.06 eV, direct, at Γ."]}, "run_times": {"this_calculation": ["LDA single point, 2 runs (10 atoms): 19 s (36 k-points, spin-polarised) and 25 s (192 k-points) on 4 vCPUs (AMD EPYC).", "LDA relaxation (10 atoms, 36 k-points, 6 steps): 16 s on 4 vCPUs (AMD EPYC).", "LDA single point with band energies, 2 runs (10 atoms, 36 k-points): 8 s (bands at 5 k-points) and 41 s (bands at 97 k-points) on 4 vCPUs (AMD EPYC).", "Together these used 7.3 vCPU-minutes."]}}